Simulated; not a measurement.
{"formula": "CsK2PbCl5", "space_group": "Immm", "property": "spin–orbit splittings at the band edges", "method": {"name": "r²SCAN with spin–orbit coupling", "program": "dft", "known_error": "In our tests on 11 semiconductors with no atom heavier than tellurium, r²SCAN's split-off energies were typically 5% under the measured ones (in Carrier and Wei, arXiv:cond-mat/0403409), while its gaps are usually too narrow, and its spin splittings have had only one test against measurement (Sakano et al., arXiv:1205.3005)."}, "notes": ["The bands, and so the gap, were made self-consistent with spin–orbit coupling, with no atom moved.", "The crystal has an inversion, which with time reversal keeps every level twofold, so no band's spins are split.", "Coordinates of k are in the reciprocal axes of the conventional cell.", "The remaining notes are on the crystal's structure and ground state.", "Without spin–orbit coupling, the gap in r²SCAN+rVV10 of a halide of Tl or Pb is typically about 10% too narrow.", "With spin–orbit coupling a gap in r²SCAN+rVV10 is usually too narrow, so it needn't be nearer the real one than the gap without."], "values": {"r²SCAN_gap_without_the_coupling_eV": 3.56, "r²SCAN_gap_with_the_coupling_eV": 2.85, "valence_top_at": "near k = (0.5, 0.5, 0.33)", "conduction_bottom_at": "zone-boundary point k = (0.5, 0, 0.5)", "valence_spin_splitting_meV": 0, "valence_spin_splitting_coefficient_α_eV_Å": 0, "conduction_spin_splitting_meV": 0, "conduction_spin_splitting_coefficient_α_eV_Å": 0}, "structure": {"cell": {"a": 5.453, "b": 7.606, "c": 15.211}, "sites": [["Cs", "2a", 0, 0, 0], ["K", "4j", 0.5, 0, 0.2953], ["Pb", "2c", 0.5, 0.5, 0], ["Cl", "2d", 0.5, 0, 0.5], ["Cl", "8l", 0, 0.2514, 0.361]], "relaxed_in": "r²SCAN+rVV10", "starting_structure": "a calculated one from the Alexandria database"}, "ground_state": {"method": "r²SCAN+rVV10", "program": "dft", "energy_above_hull_meV_per_atom": 67, "magnetic_order": "none"}, "notes_on_the_results": {"notes": ["Without the coupling, the conduction edge at the zone-boundary point k = (0.5, 0, 0.5) has three levels within 853 meV. With it, the second pair of levels there lies 1.45 eV higher than the first, and the third 1.79 eV higher. The closest fit to one threefold level has a split-off energy of 1.47 eV. That doesn't count as a value, since levels so far apart may be unrelated, and fit by chance.", "Without the coupling, the valence edge isn't a threefold level that lies clear of the other bands, so it gets no split-off energy."]}, "run_times": {"this_property": ["r²SCAN single point, 2 runs (9 atoms): 11 s (36 k-points) and 21 s (135 k-points) on 4 vCPUs (Intel Xeon).", "r²SCAN single point with band energies, 3 runs (9 atoms, 36 k-points): from 14 s (bands at 30 k-points) to 22 s (bands at 41 k-points) on 4 vCPUs (Intel Xeon), summing to 54 s.", "r²SCAN+SOC single point with band energies (9 atoms, 36 k-points, with a search for the band edges over many further k-points): 16 s on 16 vCPUs (Intel Xeon).", "Together these used 10 vCPU-minutes."]}}